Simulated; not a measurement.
{"material": "Fd-3m La₂Zr₂O₇(110) on Fm-3m Al(110)", "what": "A dielectric film's permittivity, and the inverse capacitance of its ideal interface, calculated in r²SCAN+rVV10", "check_against_measurements": "The interface capacitance from this method failed its check against measurements, so it is only an ideal, abrupt interface's and shouldn't be taken for a real device's. On six measured capacitors it did worse than guessing, being about 60 m²/F too low for two of amorphous Al₂O₃, for which sapphire stood in, and from 7 too low to 9 too high for the others. The permittivities were far better than guessing, but also missed the bars that were set beforehand: the static one through a few crystals with soft modes, and the electronic one narrowly.", "cell": {"method": "Both lattices are from r²SCAN+rVV10 in VASP, and the electrode is strained to fit the film. This is the pair's smallest fit, whose faces needn't be those that would grow. The learned potential PET-MAD, with D3's dispersion, relaxed 32 placings and chose the endings and how the two lie. r²SCAN+rVV10 in our DFT code then relaxed the stack to 0.01 eV/Å, within any symmetry that it nearly had, and with the electrode's last 3 Å held where that potential left it. The DFT runs have no spin. It wasn't searched for unstable modes, and nothing tests whether the two would react.", "film": {"bulk_lattice_lengths_A": [10.784, 10.784, 10.784], "atoms": 132, "thickness_between_outer_atoms_A": 23.1, "plane_at_the_interface_before_relaxing": "1 La and 1 Zr and 2 O"}, "electrode": {"bulk_lattice_lengths_A": [3.978, 3.978, 3.978], "atoms": 56, "thickness_between_outer_atoms_A": 9.0, "plane_at_the_interface_before_relaxing": "8 Al", "strain_in_the_plane": "−4.2% and −4.2%"}, "shortest_distance_across": "1.81 Å, from the electrode's Al to the film's O"}, "definitions": "The permittivity is along the film's normal. For a film of thickness t, 1/C per area is t/(ε ε₀) plus this one interface's inverse capacitance, and a capacitor's other interface adds its own. t counts from where the film would begin if all its atoms had the density of its middle, and each Å by which that plane is moved into the film adds 11.29/ε m²/F. A negative value only means that the film acts thinner than t. The added oxide thickness is the same quantity in Å of SiO₂. The electrode's imperfect screening is included. A small part of that, the Fermi level's rise within its bands, was worked out from its levels outside the program. Here t counts from 1.67 Å above the electrode's highest atom. Our DFT code's own output counts t from the input's dielectric_boundary, midway between the two sides, and lacks that small part, so it prints another value.", "with_relaxed_ions": {"method": "r²SCAN+rVV10, on 4×3 k-points with 0.15 eV of Gaussian smearing. A charged sheet over the film draws in 3×10¹² electrons per cm², and the values come from a straight line through the potential's change in the film. The ions relax in its field, at 0 K, with the film free along its normal and in shear but clamped in its plane. Constant forces cancel those that the first relaxation left.", "program": "Our DFT code (PAW, 500 eV)", "known_error": "The permittivity was a median of 4% from measurements at room temperature, on 39 crystals, but four of the five measured above 30 came out 18 to 110% too high. The inverse capacitance failed its check, and in trials on about 40 stacks a thicker film, a tighter relaxation or an electrode's finer k-mesh moved it by up to 0.8 m²/F, but for one that then fell into another structure.", "errors_from_the_lines_bend_and_any_leak_alone": {"permittivity": 0.2, "inverse_capacitance_m2_per_F": 0.04}, "static_permittivity": 28.1, "inverse_interface_capacitance_m2_per_F": 0.7, "added_oxide_thickness_A": 0.2}, "with_frozen_ions": {"method": "r²SCAN+rVV10, on 4×3 k-points with 0.15 eV of Gaussian smearing. A charged sheet over the film draws in 3×10¹² electrons per cm², and the values come from a straight line through the potential's change in the film. The ions are frozen.", "program": "Our DFT code (PAW, 500 eV)", "known_error": "The permittivity was 5% too high on average, against 36 measured crystals. This inverse capacitance wasn't compared with measurements. A k-mesh twice as fine moved it by up to 0.3 m²/F on ten electrodes. VASP repeated it within 0.5 on five of the six stacks that had a value in both codes.", "errors_from_the_lines_bend_and_any_leak_alone": {"permittivity": 0.01, "inverse_capacitance_m2_per_F": 0.1}, "electronic_permittivity": 4.49, "inverse_interface_capacitance_m2_per_F": 1.1, "added_oxide_thickness_A": 0.4}, "bulk_crystal": {"method": "The dielectric response of the film's bulk crystal in r²SCAN+rVV10, along the film's normal, at 0 K and in a fixed cell", "program": "our DFT code", "known_error": "Against measurements, the electronic value was 5% too high on average (41 crystals). The static one was a median of 5% off (43), but up to 60% too high where a mode is soft, and over three times too high in rutile.", "pressure_at_this_lattice_GPa": 0.1, "static_permittivity": 28.1, "electronic_permittivity": 4.48}, "structure": {"about": "As relaxed above. The first 132 atoms are the film's.", "cell_in_the_plane_A": [[7.625, 0.0], [0.0, 10.784]], "symbols": "O O La Zr O O La La Zr Zr O O O O O O O O O O La La Zr Zr O O O O La La Zr Zr O O O O O O O O O O La La Zr Zr O O O O La La Zr Zr O O O O O O O O O O La La Zr Zr O O O O La La Zr Zr O O O O O O O O O O La La Zr Zr O O O O La La Zr Zr O O O O O O O O O O La La Zr Zr O O O O La La Zr Zr O O O O O O O O La Zr O O Al Al Al Al Al Al Al Al Al Al Al Al Al Al Al Al Al Al Al Al Al Al Al Al Al Al Al Al Al Al Al Al Al Al Al Al Al Al Al Al Al Al Al Al Al Al Al Al Al Al Al Al Al Al Al Al", "positions_A": "2.10 2.77 39.65; 5.53 2.77 39.65; 7.63 4.22 39.45; 3.81 3.87 39.35; 5.30 5.41 39.14; 2.32 5.41 39.14; 5.73 1.40 37.65; 1.89 1.40 37.65; 5.63 6.58 37.52; 2.00 6.58 37.52; 7.63 2.95 37.61; 3.81 0.17 37.59; 3.81 7.52 37.60; 0.00 6.12 37.87; 3.81 3.21 37.51; 0.00 10.64 37.62; 5.44 5.35 35.99; 6.07 8.12 36.17; 1.56 8.12 36.17; 2.19 5.35 35.99; 3.81 9.42 35.93; 7.63 3.92 35.54; 3.81 3.98 35.56; 7.63 9.53 35.90; 2.23 2.70 35.33; 1.59 10.77 35.34; 6.04 10.77 35.34; 5.39 2.70 35.33; 1.88 6.83 33.79; 5.75 6.83 33.79; 1.91 1.30 33.77; 5.72 1.30 33.77; 3.81 8.13 33.86; 0.00 5.44 33.77; 0.00 2.23 33.78; 3.81 0.51 33.73; 0.00 8.58 33.84; 3.81 4.97 33.78; 1.58 0.00 32.19; 2.23 2.70 32.21; 5.39 2.70 32.21; 6.04 0.00 32.19; 0.00 4.09 31.85; 3.81 9.47 31.93; 0.00 9.42 31.93; 3.81 4.04 31.86; 6.05 8.08 31.59; 5.39 5.40 31.55; 2.24 5.40 31.55; 1.58 8.08 31.59; 5.72 1.36 29.98; 1.90 1.36 29.98; 5.71 6.75 29.98; 1.91 6.75 29.98; 0.00 2.71 29.97; 3.81 0.01 30.00; 3.81 7.64 29.99; 0.00 5.88 29.98; 3.81 3.17 29.97; 0.00 10.31 29.99; 5.39 5.41 28.40; 6.04 8.11 28.41; 1.58 8.11 28.41; 2.24 5.41 28.40; 3.81 9.44 28.10; 0.00 4.05 28.05; 3.81 4.06 28.05; 0.00 9.45 28.09; 2.23 2.72 27.74; 1.58 0.02 27.75; 6.05 0.02 27.75; 5.39 2.72 27.74; 1.91 6.76 26.17; 5.72 6.76 26.17; 1.90 1.36 26.17; 5.72 1.36 26.17; 3.81 8.10 26.18; 0.00 5.41 26.16; 0.00 2.25 26.16; 3.81 0.48 26.16; 0.00 8.58 26.17; 3.81 4.93 26.16; 1.57 0.02 24.58; 2.24 2.70 24.57; 5.39 2.70 24.57; 6.05 0.02 24.58; 0.00 4.08 24.23; 3.81 9.47 24.30; 0.00 9.45 24.26; 3.81 4.04 24.22; 6.04 8.11 23.95; 5.39 5.40 23.96; 2.23 5.40 23.96; 1.59 8.11 23.95; 5.70 1.41 22.38; 1.92 1.41 22.38; 5.73 6.72 22.38; 1.90 6.72 22.38; 0.00 2.73 22.32; 3.81 0.04 22.38; 3.81 7.63 22.37; 0.00 5.90 22.42; 3.81 3.17 22.32; 0.00 10.35 22.33; 5.41 5.37 20.84; 6.05 8.10 20.81; 1.57 8.10 20.81; 2.22 5.37 20.84; 3.81 9.33 20.57; 7.63 4.04 20.30; 3.81 4.14 20.32; 7.63 9.38 20.48; 2.25 2.73 20.01; 1.61 10.78 20.08; 6.02 10.78 20.08; 5.38 2.73 20.01; 1.94 6.69 18.52; 5.69 6.69 18.52; 1.84 1.31 18.62; 5.78 1.31 18.62; 3.81 8.20 18.63; 0.00 5.54 18.66; 0.00 2.14 18.57; 3.81 0.67 18.42; 7.63 8.64 18.55; 3.81 5.20 18.60; 1.51 0.12 16.85; 6.11 0.12 16.85; 3.81 9.64 16.83; 7.63 9.34 16.65; 5.84 8.17 16.54; 1.79 8.17 16.54; 5.72 0.15 6.00; 3.81 1.50 7.44; 1.91 0.15 8.94; 3.81 1.49 10.38; 1.92 0.17 11.92; 3.81 1.51 13.57; 1.72 0.36 14.98; 1.91 0.15 6.00; 0.00 1.50 7.44; 5.72 0.15 8.94; 0.00 1.49 10.40; 5.70 0.17 11.92; 0.00 1.57 13.35; 5.91 0.36 14.98; 5.72 2.85 6.00; 3.81 4.19 7.44; 1.91 2.85 8.94; 3.81 4.19 10.38; 1.94 2.83 11.85; 3.81 4.15 13.32; 1.89 2.97 14.95; 1.91 2.85 6.00; 0.00 4.19 7.44; 5.72 2.85 8.94; 0.00 4.19 10.39; 5.69 2.83 11.85; 0.00 4.19 13.28; 5.74 2.97 14.95; 5.72 5.54 6.00; 3.81 6.89 7.44; 1.91 5.55 8.94; 3.81 6.90 10.38; 1.92 5.54 11.82; 3.81 6.87 13.33; 1.91 5.49 14.71; 1.91 5.54 6.00; 0.00 6.89 7.44; 5.72 5.55 8.94; 0.00 6.91 10.39; 5.71 5.54 11.82; 0.00 6.87 13.32; 5.72 5.49 14.71; 5.72 8.24 6.00; 3.81 9.59 7.44; 1.91 8.24 8.94; 3.81 9.59 10.39; 1.92 8.27 11.88; 3.81 9.64 13.57; 1.90 8.13 14.73; 1.91 8.24 6.00; 0.00 9.59 7.44; 5.72 8.24 8.94; 0.00 9.60 10.40; 5.71 8.27 11.88; 7.63 9.62 13.54; 5.73 8.13 14.73"}, "run_times": ["structure search with the learned potential PET-MAD and D3 (188 atoms): 424 s on 16 vCPUs (AMD EPYC).", "r²SCAN+rVV10 relaxation of the stack in our DFT code (188 atoms): 1,231 s on 16 vCPUs (AMD EPYC).", "r²SCAN+rVV10 gating of the stack with frozen ions in our DFT code (188 atoms): 741 s on 32 vCPUs (AMD EPYC).", "r²SCAN+rVV10 gating of the stack with relaxed ions in our DFT code (188 atoms): 3,597 s on 60 vCPUs (AMD EPYC).", "r²SCAN+rVV10 dielectric response of the bulk crystal in our DFT code (22 atoms): 235 s on 16 vCPUs (AMD EPYC)."]}